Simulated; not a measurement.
{"formula": "TlPbAs3S6", "space_group": "Fdd2", "property": "effective masses", "method": {"name": "r²SCAN without spin–orbit coupling or phonons, as the bare bands' conductivity masses, averaged over each edge's carriers at 300 K", "program": "The DFT code and BoltzTraP2 26.3.1"}, "notes": ["A carrier's mass is the harmonic mean over directions.", "The distance to the next band is the least at one k-point, among the states within 0.1 eV of the edge.", "Spin–orbit coupling on its heavy atoms can change the masses markedly.", "Coordinates of k are in the reciprocal axes of the conventional cell.", "The remaining notes are on the crystal's structure and ground state.", "Without spin–orbit coupling, the gap in r²SCAN of a compound of Pb, Bi or Po can be far wider than the real one, as it is in PbTe and Bi₂Te₃.", "With spin–orbit coupling a gap in r²SCAN is usually too narrow, so it needn't be nearer the real one than the gap without."], "caution": "Some of these results are doubtful; see the notes after them.", "structure": {"cell": {"a": 15.639, "b": 48.373, "c": 5.969}, "sites": [["Tl", "16b", 0.0439, 0.2173, 0], ["Pb", "16b", 0.0215, 0.1224, 0.063], ["As", "16b", 0.0113, 0.0333, 0.1688], ["As", "16b", 0.0504, 0.1671, 0.5677], ["As", "16b", 0.0957, 0.0756, 0.6033], ["S", "16b", 0.0019, 0.4595, 0.041], ["S", "16b", 0.0307, 0.3706, 0.0077], ["S", "16b", 0.0445, 0.2974, 0.9732], ["S", "16b", 0.1051, 0.4955, 0.6641], ["S", "16b", 0.1095, 0.3316, 0.5018], ["S", "16b", 0.1166, 0.4181, 0.5122]], "relaxed_in": "r²SCAN", "starting_structure": "a measured one from the Crystallography Open Database"}, "values": {"electron_mass_mₑ": 0.81, "electron_masses_by_direction_mₑ": {"along c": 0.32, "along a": 1.8, "along b": 13}, "electron_density_of_states_mass_mₑ": 3.1, "effective_density_of_conduction_states_at_300_K_per_cm3": 1.4e+20, "conduction_bottom_at": "near k = (0.89, 1, 0.43)", "distance_to_the_next_conduction_band_eV": 0.0, "hole_mass_mₑ": 4.3, "hole_masses_by_direction_mₑ": {"along c": 3.7, "along a": 4.5, "along b": 4.7}, "hole_density_of_states_mass_mₑ": 6.1, "effective_density_of_valence_states_at_300_K_per_cm3": 3.8e+20, "valence_top_at": "zone-boundary point k = (0.5, 0.5, 0.5)", "distance_to_the_next_valence_band_eV": 0.0}, "ground_state": {"method": "r²SCAN", "program": "dft", "energy_above_hull_meV_per_atom": 0, "magnetic_order": "none"}, "notes_on_the_results": {"notes": ["The remaining notes are on the crystal's structure and ground state.", "Its volume ends 5% larger than in the measured structure from which it began, which is beyond the usual error.", "The ground state's band edges weren't searched for again with spin–orbit coupling, so its gap with that may be too wide."], "on_the_method": {"known_error": "We have no test on bands as narrow as its holes', whose masses depend strongly on the functional, and whose real carriers often hop as small polarons."}}, "run_times": {"this_property": ["r²SCAN single point with band energies, 7 runs (44 atoms, 15 k-points): from 12 s (bands at 2 k-points) to 5.2 min (bands at 320 k-points) on 16 vCPUs, summing to 21 min.", "BoltzTraP2, band interpolation and Boltzmann transport (44 atoms, 17 bands, 616 irreducible k-points): 9 s on 4 vCPUs (AMD EPYC).", "Together these used 5.6 vCPU-hours."]}}